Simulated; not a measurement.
{"formula": "CoNi2Pd", "space_group": "P4/mmm", "property": "electric field gradients and quadrupole couplings", "method": {"name": "r²SCAN", "program": "our DFT code", "known_error": "In our tests on 74 crystals, none a known magnet or with a U, 83 quadrupole couplings lay typically 10% from the measured ones, but small ones can be far off, and in four salts with nearly degenerate d orbitals Fe's Mössbauer splittings were mostly 1.6 to 3 times too large."}, "notes": ["The gradients are for atoms at rest. Vzz is the tensor's principal value of largest size. A coupling is the size of eQVzz/h, for the isotope's tabulated quadrupole moment Q (Stone, IAEA, INDC(NDS)-0833, 2021).", "The gradient at Pd is what is left of large parts that cancel. In our repeats of gradients over 0.3 × 10²¹ V/m² that passed our other checks, our DFT code's and VASP's sizes differed by over a quarter at 3 of 36 sites of Pd and 12 of 55 of Pt.", "The gradient at Ni is less sure than the known error says. In our repeats of gradients over 0.3 × 10²¹ V/m² that passed our other checks, our DFT code's and VASP's sizes differed by over a quarter at 17 of 48 sites of Ni and 12 of 44 of Ir, against 4% of all others.", "The gradients are those of the magnetic state, whose order, uneven filling of the orbitals or slight distortion can give a site a gradient or an asymmetry that the structure's symmetry forbids. Where it makes a site's atoms differ, the largest is given. An NQR line leaves out the hyperfine field of that order, which would split it.", "The remaining notes are on the crystal's structure and ground state.", "r²SCAN puts the magnetic metals Cr, Fe and Co too low in energy beside many of their compounds, so one that has been made can seem unstable, most of all where that element is among its competing phases.", "r²SCAN can give a metal moments that are too large, or that the real one lacks, and can choose the wrong order."], "caution": "Some of these results are doubtful; see the notes after them.", "values": {"sites": {"Co": {"Vzz_1e21_V_per_m2": 3.15, "asymmetry": 0.0, "Vzz_axis": "along c", "isotope": "59Co", "quadrupole_coupling_size_MHz": 32.0, "highest_NQR_line_MHz": 6.85}, "Ni": {"Vzz_1e21_V_per_m2": -0.75, "asymmetry": 0.0, "isotope": "61Ni", "quadrupole_coupling_size_MHz": 2.96, "highest_NQR_line_MHz": 1.48}, "Pd": {"Vzz_1e21_V_per_m2": 1.54, "asymmetry": 0.0, "isotope": "105Pd", "quadrupole_coupling_size_MHz": 24.6, "highest_NQR_line_MHz": 7.37}}}, "structure": {"cell": {"a": 2.586, "c": 7.031}, "sites": [["Co", "1a", 0, 0, 0], ["Ni", "2h", 0.5, 0.5, 0.2291], ["Pd", "1b", 0, 0, 0.5]], "relaxed_in": "r²SCAN", "starting_structure": "a calculated one from the Alexandria database"}, "ground_state": {"method": "r²SCAN", "program": "our DFT code", "energy_above_hull_meV_per_atom": 54, "magnetic_order": "ferromagnetic"}, "notes_on_the_results": {"notes": ["By Löwdin's projections, Co's d orbitals hold 7.69 electrons, and dxy + dx²−y² − (dxz + dyz)/2 − dz² is +0.10, with z along the axis of Vzz. These counts move charge from anions to cations, so they compare only between sites with like neighbours, and to about 0.03 electron. A positive imbalance makes Vzz more positive, but uneven p orbitals, which aren't counted, often outweigh it.", "At Ni and Pd, a coarser mesh of k-points may change the gradient by up to a quarter, or by 0.04 × 10²¹ V/m² where it is small."]}, "run_times": {"this_property": ["Our DFT code, r²SCAN single point with electric field gradients, 2 runs (4 atoms, spin-polarised): 37 s (7,744 k-points) and 94 s (21,142 k-points) on 16 vCPUs (AMD EPYC).", "Our DFT code, r²SCAN single point (4 atoms, 4,704 k-points, spin-polarised): 1.9 min on 4 vCPUs (AMD EPYC).", "Together these used 42 vCPU-minutes."]}}